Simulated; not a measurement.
{"formula": "NaCu3Te2", "space_group": "R-3m", "property": "electronic permittivity and Born charges", "method": {"name": "HSE06 perturbation theory, with the ions held, on the structure from r²SCAN", "program": "dft", "known_error": "In our tests of HSE06 on 19 crystals without moments, the electronic permittivity was typically 2% from the measured one, and at worst 35% too low."}, "notes": ["Those differ slightly, which adds to the error of any difference between the runs, and can by itself fail a check.", "The indices and the reflectance, at normal incidence, hold well below the gap and above the vibrations, and the polarisability is by Clausius and Mossotti's relation. A single permittivity is a mean over directions, and the single index and the reflectance follow from the mean electronic permittivity. The principal indices are listed lowest first, and the birefringence is their spread.", "Tensors have x along a and y in the plane of a and b, and a Born tensor is that of the atom at its site's listed position, with a row for each direction of the field. An element's sites are numbered in the structure's order.", "The structure's stability wasn't tested in HSE06.", "The values leave out spin–orbit coupling.", "The remaining notes are on the crystal's structure and ground state.", "r²SCAN puts Cu's and Ag's filled d levels too high, so such a compound's gap is typically 0.6 to 1.1 eV too narrow, and can close.", "With spin–orbit coupling a gap in r²SCAN is usually too narrow, so it needn't be nearer the real one than the gap without."], "caution": "Some of these results are doubtful; see the notes after them.", "values": {"electronic_permittivity": 8.74, "refractive_index": 2.96, "principal_refractive_indices": [2.644, 3.101, 3.101], "birefringence": 0.456, "reflectance_below_the_gap": 0.245, "electronic_polarisability_Å3_per_formula_unit": 21.3, "electronic_permittivity_tensor": [[9.61, 0, 0], [0, 9.61, 0], [0, 0, 6.99]], "born_charges_e": [{"site": "Na", "mean": 1.45, "tensor": [[1.1, 0, 0], [0, 1.1, 0], [0, 0, 2.16]]}, {"site": "Cu1", "mean": 1.42, "tensor": [[1.74, 0, 0], [0, 1.74, 0], [0, 0, 0.79]]}, {"site": "Cu2", "mean": 0.75, "tensor": [[0.87, 0, 0], [0, 0.87, 0], [0, 0, 0.51]]}, {"site": "Te", "mean": -2.19, "tensor": [[-2.29, 0, 0], [0, -2.29, 0], [0, 0, -1.98]]}]}, "structure": {"cell": {"a": 4.246, "c": 23.777}, "sites": [["Na", "3a", 0, 0, 0], ["Cu", "3b", 0, 0, 0.5], ["Cu", "6c", 0, 0, 0.1338], ["Te", "6c", 0, 0, 0.2458]], "relaxed_in": "r²SCAN", "starting_structure": "a calculated one from the Materials Project"}, "ground_state": {"method": "r²SCAN", "program": "dft", "energy_above_hull_meV_per_atom": 59, "magnetic_order": "none"}, "notes_on_the_results": {"notes": ["The field's first k-mesh was too coarse, so HSE06's response is from a finer one.", "Where the gap without exact exchange is narrow or closed, as it is here, HSE06's electronic permittivity can be far off.", "The remaining notes are on the crystal's structure and ground state.", "The crystal's relaxation began in space group R3m with 6 atoms in the primitive cell, and ended within 0.03 Å of the higher symmetry of space group R-3m.", "Another structure of this formula, one from Alexandria in space group C2/m, lies 24 meV per atom below the crystal."]}, "run_times": {"this_property": ["HSE06 single point (6 atoms, 64 k-points): 18 s on 16 vCPUs (AMD EPYC).", "HSE06 DFPT permittivity and Born charges with their ground state (6 atoms, 64 k-points): 8.6 min on 16 vCPUs (AMD EPYC).", "HSE06 DFPT permittivity and Born charges with their ground state (6 atoms, 256 k-points, 864-point k-mesh for the field's response in a reduced basis, 2,592-point k-mesh for the sum of the electric susceptibility, 3×3×3 k-mesh for the exact exchange in that response): 22 min on 32 vCPUs (Intel Xeon).", "r²SCAN DFPT permittivity and Born charges with their ground state (6 atoms, 64 k-points): 1.7 min on 4 vCPUs (AMD EPYC).", "r²SCAN DFPT permittivity and Born charges with their ground state (6 atoms, 392 k-points, further k-points of its own for the field's response): 4.2 min on 4 vCPUs (AMD EPYC 9R14).", "Together these used 15 vCPU-hours."]}}